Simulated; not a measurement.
{"formula": "ZrAu2", "space_group": "P6/mmm", "property": "optical response and colour of a metal", "method": {"name": "r²SCAN", "program": "dft", "known_error": "In our tests on 21 metals, its reflectance near 633 nm missed the measured one by 4 percentage points in the median, but by 19 to 28 in copper, TiN and AuAl₂, and in an earlier test by 38 in VN."}, "notes": ["The spectrum is that of independent particles, without local fields or spin–orbit coupling. The free electrons' damping isn't calculated, but taken as 0.1 eV. The transitions between bands are smeared by 0.1 eV, and their lifetimes, which would smooth peaks and dips, are left out.", "A reflectance is a flat surface's at normal incidence, and the colour is that of its mirror reflection in daylight. They and ε are means over polarisations. The film is free-standing and has that mean ε, and the sunlight is AM1.5G. The sphere is far smaller than the wavelength, and a value for a range is a mean over photon energy.", "r²SCAN puts the filled d bands of Au too high, so any transitions from them begin too low, in a true metal by some tenths of an eV.", "The lowest plasmon is taken as the first energy at which ε₁ rises through zero with an ε₂ under 2, or under 5 if that zero is sharp. The strongest peak of energy loss can lie far higher."], "caution": "The crystal's structure or ground state is in some doubt; see the notes after the results.", "structure": {"cell": {"a": 4.709, "c": 2.893}, "sites": [["Zr", "1a", 0, 0, 0], ["Au", "2d", "1/3", "2/3", 0.5]], "relaxed_in": "r²SCAN", "starting_structure": "a calculated one from the Alexandria database"}, "values": {"unscreened_plasma_energy_of_free_electrons_eV": 5.57, "least_unscreened_plasma_energy_over_polarisations_eV": 5.01, "polarisation_of_plasmon_and_onset": "along c", "lowest_plasmon_eV": 4.99, "interband_onset_eV": null, "width_of_clear_window_above_plasmon_eV": 0.0, "reflectance_percent": {"450 nm": 56, "550 nm": 62, "633 nm": 57, "650 nm": 57}, "permittivity_at_633_nm": {"ε1": -5.3, "ε2": 23}, "interband_ε2": {"0.5 eV": 22, "0.75 eV": 29, "1 eV": 36, "1.25 eV": 44, "1.5 eV": 26, "2 eV": 22, "3 eV": 11, "5 eV": 8.7}, "plasmonic_quality_−ε1/ε2_at_633_nm": 0.23, "colour_CIELAB": {"L*": 82, "a*": -4, "b*": 4, "C*": 6}, "sunlight_absorbed_by_an_opaque_piece_percent": 39, "daylight_through_a_10_nm_film_percent": 20, "width_of_hyperbolic_range_eV": 0.0, "absorption_of_a_small_sphere_in_water_um2_per_um3": {"400 to 700 nm": 14, "700 to 1350 nm": 5.3}, "mean_interband_ε2_from_800_to_2500_nm": 33}, "ground_state": {"method": "r²SCAN", "program": "dft", "energy_above_hull_meV_per_atom": 68, "magnetic_order": "none"}, "notes_on_the_results": {"notes": ["The free electrons' plasma energy is 5.57 eV (5.0 across c and 6.6 along c). The plasmon is given for light polarised along c, where the crystal conducts best. That polarisation's ε₁ first rises through zero at 0.83 eV, but with an ε₂ of 46 that is too damped to count as a plasmon. The lowest zero that is sharp, or has little loss, is the plasmon at 4.99 eV. By axis, the lowest plasmons are: none under 8 eV (a zero at 1.44 eV is too damped) across c and 4.99 eV (a zero at 0.83 eV is too damped) along c.", "Up to 8 eV, the mean ε₂ of the transitions between bands has local peaks of 47 at 1.2 eV and 15 at 4.6 eV. For light polarised along c, the ε₂ of the transitions between bands is already over 1 at 0.3 eV, the lowest energy that is looked at, so no onset is given. It is over 1 at the plasmon, so no clear window, in which it would stay under 1, opens there.", "At 633 nm, by axis, ε is 5.5 + 17i across c and −27 + 34i along c. Depending on the polarisation, it reflects 47% across c and 77% along c, a contrast of 30 points.", "Between 0.5 and 5 eV, a small sphere of it in water absorbs with its most prominent peak at 4.85 eV, where its cross-section for each volume is 62 μm² per μm³ and ε is −2.0 + 4.7i. The sphere's plasmon needs ε₁ near −3.5 and a small ε₂.", "From 3.19 eV to 4.62 eV, ε₁ is negative for one polarisation and positive for another, and that is the widest of several such stretches. But to count as hyperbolic it has to be larger in size than ε₂ in both, and no such range is 0.05 eV wide. Within that stretch it comes nearest at 3.98 eV, where ε is 4.7 + 8.7i across c and −3.0 + 5.5i along c.", "The remaining notes are on the crystal's structure and ground state.", "The crystal lies 68 meV per atom above another structure of this formula, one from the Materials Project in space group I4/mmm."]}, "run_times": {"this_property": ["r²SCAN single point with independent-particle optics (3 atoms, 1,215 k-points, 48 bands, k·p interpolation between the k-points): 28 s on 4 vCPUs (Intel Xeon)."]}}